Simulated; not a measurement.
{"formula": "ZnV3O8", "space_group": "Iba2", "property": "orbital make-up of the electronic states", "method": {"name": "r²SCAN+U (U = 1 eV on V), with Löwdin's projections of the states", "program": "our DFT code", "known_error": "In our tests on eleven compounds of Cr to Ni, VASP's U, which acts on other orbitals than our DFT code's, gave the d states 1 to 9 points more of the valence edge, in one made the lowest empty state another band's, and moved the d states' centre up by up to 0.4 eV and the anion's p down by up to 0.6 in the five where those were compared, while another choice of orbitals often changes a share by 10 to 60% of itself."}, "notes": ["Our DFT code projects the states on free atoms' orbitals, made orthogonal by Löwdin's method, and our own script averages over energy, so counts and shares are approximate.", "A shell's centre is the mean energy of the middle 80% of its filled states, over all its element's atoms, and its marks are the means around their 10% and 90% points. Its count includes its share of the bonds, so a formally empty shell has one too.", "What a shell has below the lowest energy that is counted, as in the 2s bands of N, O and F, is left out, so its count can be short.", "In our tests against measurement (in arXiv:1505.05245 and arXiv:2007.11150), r²SCAN put the d states of Zn and Cd 1.6 to 3.2 eV too high.", "Energies are from the valence-band top, and states are counted down to −12 eV, or −17 for Zn 3d. A shell may have gaps between its marks, so its centre is a mean and needn't be a level. Weight in a distant band can pull a mark far out, and the centre too.", "The U lowers the filled states of the shell that it acts on and raises the empty ones, so these figures depend on its size.", "The shares of the highest filled and the lowest empty state are means over any states that are degenerate with them. Those within 0.3 eV can differ, since a flatter band nearby can outweigh that state.", "The rest of the states lies in shells that aren't named, such as most elements' outer s, or in no orbital, as between the atoms. Most metals' empty p shells aren't projected on, so their neighbours' counts and shares take in part of that weight.", "The remaining notes are on the crystal's structure and ground state.", "r²SCAN+U can choose the wrong magnetic order, or give one to a crystal that really has none.", "A U can give moments to a compound with one d electron that really has none, as it does the metal SrVO₃, and VO₂, whose ions really pair."], "caution": "The crystal's structure or ground state is in some doubt; see the notes after the results.", "values": {"filled_shells": {"Zn 3d": {"electrons_per_atom": 9.9, "centre_eV": -5.29, "lower_mark_eV": -6.3, "upper_mark_eV": -3.0}, "V 3d": {"electrons_per_atom": 2.9, "centre_eV": -4.28, "lower_mark_eV": -6.2, "upper_mark_eV": -1.3}, "O 2p": {"electrons_per_atom": 4.8, "centre_eV": -3.79, "lower_mark_eV": -6.0, "upper_mark_eV": -1.9}}, "shares_within_0.3_eV_of_the_valence_band_top_percent": {"V 3d": 76, "O 2p": 21, "the rest": 2}, "shares_within_0.3_eV_of_the_conduction_band_bottom_percent": {"V 3d": 76, "O 2p": 19, "the rest": 4}, "shares_of_the_highest_filled_state_percent": {"V 3d": 73, "O 2p": 25, "the rest": 2}, "shares_of_the_lowest_empty_state_percent": {"V 3d": 79, "O 2p": 18, "the rest": 3}, "other_spins_edge_below_the_valence_band_top_eV": 1.36, "other_spins_edge_above_the_conduction_band_bottom_eV": 0.1, "top_and_bottom_have_opposite_spins": false}, "structure": {"cell": {"a": 9.83, "b": 14.3, "c": 8.417}, "sites": [["Zn", "8c", 0.1724, 0.1561, 0], ["V", "8c", 0.0561, 0.298, 0.6944], ["V", "8c", 0.1593, 0.1506, 0.3836], ["V", "8c", 0.1677, 0.4777, 0.189], ["O", "8c", 0.0106, 0.1105, 0.4358], ["O", "8c", 0.0179, 0.4203, 0.6838], ["O", "8c", 0.0877, 0.2335, 0.2044], ["O", "8c", 0.1451, 0.2623, 0.5319], ["O", "8c", 0.1508, 0.2733, 0.8568], ["O", "8c", 0.2277, 0.4232, 0.0289], ["O", "8c", 0.2247, 0.0815, 0.1997], ["O", "8c", 0.2176, 0.4197, 0.3449]], "relaxed_in": "r²SCAN+U (U = 1 eV on V)", "starting_structure": "a measured one from the Crystallography Open Database"}, "ground_state": {"method": "r²SCAN+U", "program": "our DFT code", "energy_above_hull_meV_per_atom": 0, "magnetic_order": "ferromagnetic", "kind_of_order_is_decided_in_this_method": false}, "notes_on_the_results": {"notes": ["The remaining notes are on the crystal's structure and ground state.", "The magnetic order is undecided, since the lowest states are too close to rank with confidence.", "The gap depends on the order: in r²SCAN+U and on the same k-points, another state, with opposed spins and no net moment, has a gap that is 0.06 eV wider.", "The electrons with a U may settle in several states, and this is the lowest that a search found in this cell."]}, "run_times": {"this_property": ["Our DFT code, r²SCAN+U single point with density of states (48 atoms, 4×4×4 k-mesh, 9×9×9 k-mesh for the density of states, spin-polarised): 10 min on 16 vCPUs (AMD EPYC)."]}}